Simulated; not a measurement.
{"subject": "A step of wet etching: the Ge–Si bond of Ge(SiH₃)(OH)₂–SiH₃, attacked in water by HF₂⁻ with NH₄⁺, with 3 further water molecules", "context": "The cluster is a free molecule that stands for one site of SiGe, with no lattice to hold it. The etchant is met in buffered HF. Clusters and etchants are crossed systematically, so this needn't be a workable etch, and one step's rate isn't a film's etch rate.", "cluster_smiles": "[OH][Ge:1]([OH])([SiH3])[SiH3:2]", "etchant_smiles": "[F-:3].F.[NH4+]", "numbered_atoms": "1 is the centre, 2 leaves it, and 3 or an atom like it attacks. Protons on N, O, S and halogens are free to move, so the names are of the starting forms.", "total_charge": 0, "method": {"search": "A learned potential (OrbMol-v2), with a correction for the solvent that we fitted to DFT, searched at random for the complexes, intermediates and saddles, with protons passing directly or by way of the other molecules. It kept only paths on which the named etchant breaks the named bond, though a water may bind the centre too, and which leave the cluster's other bonds whole. So an attack by another of the molecules, on another bond or on a capping group may be faster. Most of that search ran on a quicker network that we taught to copy the potential, which then refined the lowest. All structures are closed shells, so no path by way of radicals, or of the solid's own electrons and holes, was searched.", "structures_and_vibrations": "B3LYP-D4 in PySCF, in a C-PCM continuum of water with SMD's radii (but at least 2 Å for metals), then converged the lowest candidates, followed each saddle downhill to both its ends by relaxations in short steps, and gave the vibrations, by differences of its forces. Its basis is def2-SVP on H to F, and def2-TZVP on heavier atoms without the main groups' f functions, with diffuse functions on N, chalcogens and halogens. Every structure, vibration and energy here is from DFT or beyond. ", "energies": "Final energies are single points by PySCF, in the def2-TZVPD basis with density fitting, in SMD's continuum of water at 25 °C, with SMD18's radii for Br and I and at least 2 Å for each metal. Elements past Kr have def2's scalar-relativistic core potentials, and there is no other relativity, no spin–orbit coupling and no counterpoise correction. The second continuum is C-PCM, with 1.2 times the van der Waals radii (1.32 Å for H, and at least 2.4 Å for metals) and no surface tensions. The values in a vacuum are on the same structures. There most ions with two or more negative charges don't bind their last electrons, which only the basis holds in. CCSD(T) is a composite estimate of its basis limit in a vacuum, with ωB97M-V's solvation energy added: Hartree–Fock in quadruple zeta, MP2's correlation extrapolated from triple and quadruple zeta (both by PySCF), and Psi4's DLPNO-CCSD(T) less its local MP2 in triple zeta, with its normal cut-offs, but for a tight one on pairs and looser ones on triples. The bases are jun-cc-pV(n+d)Z for H, B to F and Al to Cl, cc-pwCVnZ for the d block, and aug-cc-pwCVnZ less its highest diffuse shell for the heavier p block, with core potentials from Cu on. The d block's outer cores and the heavier p block's d shells are correlated, and other cores are frozen. On 14 small reactions of ours, the local approximation was 0.014 eV (0.6% of their mean size) from canonical CCSD(T) on average, and at most 0.04 eV (3%), and bound every complex a little too weakly.", "charges_and_bond_orders": "Charges, Wiberg's bond orders (both in intrinsic atomic orbitals) and frontier levels are ωB97M-V's in SMD. Atoms are numbered by their lines in that point's own structure, and angles are in degrees.", "free_energies": "A free energy adds to each method's energy the zero-point and thermal terms of a rigid rotor and harmonic oscillator, with Grimme's free-rotor entropy for soft modes, at 1 mol/L. Each state is the lowest arrangement that was found for it, with no symmetry number or entropy of conformers, so values are for one bond. Changes of conformer and of hydrogen bonds, the moves of protons away from an intermediate's centre or within the reactants' and products' complexes, and a metal's uptake of water are all taken to be fast.", "barriers_and_rates": "The barrier is the largest rise in free energy along the path, from the separate reactants, their complex, or any intermediate that is reached before that rise's top. B3LYP-D4, with estimated thermal terms, judges which minima off the path are so reached. But where such a minimum seemed deep enough to raise the barrier, and its way in lay within about 30 kJ/mol of that top, ωB97M-V at 25 °C settles it for all methods. Every method's barrier is along the path that is lowest by ωB97M-V, which needn't be its own lowest. Rates are Eyring's, with no tunnelling or recrossing. The continuum is that of pure water at 25 °C at every temperature, which is a rough stand-in for a hot or concentrated bath, and its own entropy is counted in the energy. Bringing molecules together costs a gas's entropy here, so a barrier from the separate reactants probably grows too fast with temperature, by roughly 15 kJ/mol in 100 K, and these rates give no reliable activation energy."}, "known_errors": "These calculations missed their check against measurements, in every method. On 31 measured rates of molecules in water, ωB97M-V's barriers are 13 kJ/mol (17%) off on average, which is over a hundredfold in rate. It orders 49 of 53 clearly different pairs of molecules' rates rightly, but its differences are about as far off as the measured ones are large. Against 19 etch rates of Si, Ge and their compounds, each taken as one site's barrier, it's 27 kJ/mol (30%) off, and orders only 16 of 21 clear pairs rightly, so it doesn't predict selectivities. Its 22 activation energies are 30 kJ/mol (51%) too low on average. No molecule tested an oxidation, fluoride's attack on Si, or any bond of Si or Ge but Si–O, and nothing tested HfO₂, ZrO₂, a low-k film or any III–V compound but AlN. For bonds of Ge, ωB97M-V rightly makes SiGe slower than Si in TMAH, but with a barrier 40 kJ/mol (46%) too high. That of Ge in H₂O₂ is 57 (83%) too high, which wrongly makes it slower than Si there, though it really etches far faster. In our own tests, three new searches in place of the one, with an earlier and less thorough way of following them up, moved 102 barriers by 4 kJ/mol (6%) on average, 13 of them by over 10, and by at most 26. Converging and vibrating the structures again in a triple-zeta basis on every atom moved 21 smaller cases' barriers by 1.2 kJ/mol (1.4%) on average, and by at most 4. The forces leave out the grid's response. Adding it, on a finer grid, moved 34 structures' free energies by 0.3 kJ/mol on average (0.4% of a typical barrier), and by at most 3.", "separate_reactants": {"about": "The zero of every level is the cluster alone at 1 mol/L, and the etchant together with its waters at 1 mol/L, each in the continuum. That leaves out the coming together of HF₂⁻ and NH₄⁺ from a dilute bath, whose free energy is +11 kJ/mol by ωB97M-V at 1 mol/L, from three waters round each.", "cluster": {"centre": "Ge2", "centre's_charge": 0.85, "centre's_neighbours": [{"atoms": "Ge2–Si5", "group": "SiH₃, which leaves", "length_ang": 2.409, "bond_order": 0.93, "charge": 0.41}, {"atoms": "Ge2–O1", "group": "OH", "length_ang": 1.83, "bond_order": 0.74, "charge": -0.89, "hydrogen_bonds_accepted": 0, "angle_from_the_leaving_atom": 109}, {"atoms": "Ge2–O3", "group": "OH", "length_ang": 1.83, "bond_order": 0.74, "charge": -0.89, "hydrogen_bonds_accepted": 0, "angle_from_the_leaving_atom": 110}, {"atoms": "Ge2–Si4", "group": "SiH₃", "length_ang": 2.398, "bond_order": 0.96, "charge": 0.44, "angle_from_the_leaving_atom": 123}], "highest_filled_eV": -9.511, "lowest_empty_eV": 0.824}, "etchant_with_its_waters": {"molecules": "HF₂⁻ + NH₄⁺ + 3 H₂O", "highest_filled_eV": -11.541}}, "mechanism": "associative: the centre takes a new group, and the bond breaks afterwards", "lowest_path_found": [{"point": "the reactants' complex", "molecules": "GeSi₂H₈O₂ + HF₂⁻ + NH₄⁺ + 3 H₂O", "free_energy_at_25_C_kJ_per_mol": {"ωB97M-V": 15.0, "PBE0-D3(BJ)": 10.0, "r²SCAN-D4": 6.1, "LC-ωPBE-D3(BJ)": 18.3, "ωB97M-V in C-PCM": 12.6}, "energy_without_thermal_terms_by_ωB97M-V_kJ_per_mol": -52.7, "centre": "Ge2", "centre's_charge": 0.83, "centre's_neighbours": [{"atoms": "Ge2–Si5", "group": "SiH₃, which leaves", "length_ang": 2.407, "bond_order": 0.93, "charge": 0.42}, {"atoms": "Ge2–O1", "group": "OH", "length_ang": 1.833, "bond_order": 0.73, "charge": -0.86, "hydrogen_bonds_accepted": 1, "angle_from_the_leaving_atom": 108}, {"atoms": "Ge2–O3", "group": "OH", "length_ang": 1.826, "bond_order": 0.75, "charge": -0.86, "hydrogen_bonds_accepted": 1, "angle_from_the_leaving_atom": 109}, {"atoms": "Ge2–Si4", "group": "SiH₃", "length_ang": 2.397, "bond_order": 0.96, "charge": 0.44, "angle_from_the_leaving_atom": 124}]}, {"point": "saddle 1", "what": "Between the two ends of its descents, Ge2–F6 forms.", "unstable_mode_per_cm": "51i", "that_mode_mostly_changes": ["Ge2–F6"], "free_energy_at_25_C_kJ_per_mol": {"ωB97M-V": 54.2, "PBE0-D3(BJ)": 46.8, "r²SCAN-D4": 42.3, "LC-ωPBE-D3(BJ)": 49.7, "ωB97M-V in C-PCM": 50.8}, "energy_without_thermal_terms_by_ωB97M-V_kJ_per_mol": -9.9, "centre": "Ge2", "centre's_charge": 0.85, "centre's_neighbours": [{"atoms": "Ge2–Si5", "group": "SiH₃, which leaves", "length_ang": 2.405, "bond_order": 0.94, "charge": 0.41}, {"atoms": "Ge2–O1", "group": "OH", "length_ang": 1.842, "bond_order": 0.69, "charge": -0.85, "hydrogen_bonds_accepted": 1, "angle_from_the_leaving_atom": 111}, {"atoms": "Ge2–O3", "group": "OH", "length_ang": 1.844, "bond_order": 0.71, "charge": -0.84, "hydrogen_bonds_accepted": 1, "angle_from_the_leaving_atom": 103}, {"atoms": "Ge2–Si4", "group": "SiH₃", "length_ang": 2.4, "bond_order": 0.94, "charge": 0.44, "angle_from_the_leaving_atom": 122}, {"atoms": "Ge2–F6", "group": "F", "length_ang": 2.773, "bond_order": 0.07, "charge": -0.73, "hydrogen_bonds_accepted": 2, "angle_from_the_leaving_atom": 89}]}, {"point": "intermediate 1", "what": "an adduct", "molecules": "GeSi₂H₈O₂F⁻ + HF + NH₄⁺ + 3 H₂O", "free_energy_at_25_C_kJ_per_mol": {"ωB97M-V": 34.5, "PBE0-D3(BJ)": 32.8, "r²SCAN-D4": 25.9, "LC-ωPBE-D3(BJ)": 34.5, "ωB97M-V in C-PCM": 29.6}, "energy_without_thermal_terms_by_ωB97M-V_kJ_per_mol": -26.0, "centre": "Ge2", "centre's_charge": 0.87, "centre's_neighbours": [{"atoms": "Ge2–Si5", "group": "SiH₃, which leaves", "length_ang": 2.39, "bond_order": 0.94, "charge": 0.41}, {"atoms": "Ge2–O1", "group": "OH", "length_ang": 1.852, "bond_order": 0.67, "charge": -0.84, "hydrogen_bonds_accepted": 1, "angle_from_the_leaving_atom": 114}, {"atoms": "Ge2–O3", "group": "OH", "length_ang": 1.884, "bond_order": 0.63, "charge": -0.86, "hydrogen_bonds_accepted": 1, "angle_from_the_leaving_atom": 100}, {"atoms": "Ge2–Si4", "group": "SiH₃", "length_ang": 2.391, "bond_order": 0.94, "charge": 0.43, "angle_from_the_leaving_atom": 125}, {"atoms": "Ge2–F6", "group": "F", "length_ang": 2.29, "bond_order": 0.19, "charge": -0.7, "hydrogen_bonds_accepted": 1, "angle_from_the_leaving_atom": 80}]}, {"point": "saddle 2", "what": "Between the two ends of its descents, Ge2–Si5 breaks.", "unstable_mode_per_cm": "54i", "that_mode_mostly_changes": ["Ge2–Si5"], "free_energy_at_25_C_kJ_per_mol": {"ωB97M-V": 135.1, "PBE0-D3(BJ)": 130.0, "r²SCAN-D4": 127.8, "LC-ωPBE-D3(BJ)": 148.1, "ωB97M-V in C-PCM": 129.9}, "energy_without_thermal_terms_by_ωB97M-V_kJ_per_mol": 79.6, "centre": "Ge2", "centre's_charge": 1.34, "centre's_neighbours": [{"atoms": "Ge2–Si5", "group": "SiH₃, which leaves", "length_ang": 3.645, "bond_order": 0.09, "charge": -0.27}, {"atoms": "Ge2–O1", "group": "OH", "length_ang": 1.807, "bond_order": 0.73, "charge": -0.84, "hydrogen_bonds_accepted": 1, "angle_from_the_leaving_atom": 67}, {"atoms": "Ge2–O3", "group": "OH", "length_ang": 1.794, "bond_order": 0.75, "charge": -0.85, "hydrogen_bonds_accepted": 1, "angle_from_the_leaving_atom": 97}, {"atoms": "Ge2–Si4", "group": "SiH₃", "length_ang": 2.387, "bond_order": 0.91, "charge": 0.44, "angle_from_the_leaving_atom": 73}, {"atoms": "Ge2–F6", "group": "F", "length_ang": 1.794, "bond_order": 0.6, "charge": -0.6, "hydrogen_bonds_accepted": 0, "angle_from_the_leaving_atom": 162}]}, {"point": "intermediate 2", "what": "an intermediate with the bond broken and a new group on the centre", "molecules": "GeSiH₅O₂F + SiH₃⁻ + HF + NH₄⁺ + 3 H₂O", "free_energy_at_25_C_kJ_per_mol": {"ωB97M-V": 132.1, "PBE0-D3(BJ)": 128.6, "r²SCAN-D4": 126.0, "LC-ωPBE-D3(BJ)": 146.3, "ωB97M-V in C-PCM": 133.1}, "energy_without_thermal_terms_by_ωB97M-V_kJ_per_mol": 75.5, "centre": "Ge2", "centre's_charge": 1.34, "centre's_neighbours": [{"atoms": "Ge2–Si5", "group": "SiH₃, which leaves", "length_ang": 3.921, "bond_order": 0.03, "charge": -0.27}, {"atoms": "Ge2–O1", "group": "OH", "length_ang": 1.795, "bond_order": 0.76, "charge": -0.85, "hydrogen_bonds_accepted": 1, "angle_from_the_leaving_atom": 57}, {"atoms": "Ge2–O3", "group": "OH", "length_ang": 1.791, "bond_order": 0.79, "charge": -0.85, "hydrogen_bonds_accepted": 1, "angle_from_the_leaving_atom": 104}, {"atoms": "Ge2–Si4", "group": "SiH₃", "length_ang": 2.39, "bond_order": 0.92, "charge": 0.45, "angle_from_the_leaving_atom": 71}, {"atoms": "Ge2–F6", "group": "F", "length_ang": 1.804, "bond_order": 0.58, "charge": -0.57, "hydrogen_bonds_accepted": 1, "angle_from_the_leaving_atom": 148}]}, {"point": "saddle 3", "what": "Between the two ends of its descents, H12 moves from O1 to Si5.", "unstable_mode_per_cm": "897i", "that_mode_mostly_changes": ["Si5–H12", "O1–H12"], "free_energy_at_25_C_kJ_per_mol": {"ωB97M-V": 133.6, "PBE0-D3(BJ)": 127.3, "r²SCAN-D4": 118.1, "LC-ωPBE-D3(BJ)": 144.3, "ωB97M-V in C-PCM": 130.8}, "energy_without_thermal_terms_by_ωB97M-V_kJ_per_mol": 90.4, "centre": "Ge2", "centre's_charge": 1.35, "centre's_neighbours": [{"atoms": "Ge2–Si5", "group": "SiH₃, which leaves", "length_ang": 4.106, "bond_order": 0, "charge": -0.09}, {"atoms": "Ge2–O1", "group": "OH", "length_ang": 1.763, "bond_order": 0.84, "charge": -0.87, "hydrogen_bonds_accepted": 2, "angle_from_the_leaving_atom": 44}, {"atoms": "Ge2–O3", "group": "OH", "length_ang": 1.806, "bond_order": 0.74, "charge": -0.83, "hydrogen_bonds_accepted": 1, "angle_from_the_leaving_atom": 138}, {"atoms": "Ge2–Si4", "group": "SiH₃", "length_ang": 2.394, "bond_order": 0.91, "charge": 0.43, "angle_from_the_leaving_atom": 77}, {"atoms": "Ge2–F6", "group": "F", "length_ang": 1.802, "bond_order": 0.58, "charge": -0.6, "hydrogen_bonds_accepted": 0, "angle_from_the_leaving_atom": 110}], "other_changing_bonds": [{"atoms": "O1–H12", "length_ang": 1.162, "bond_order": 0.46}, {"atoms": "Si5–H12", "length_ang": 1.926, "bond_order": 0.46}]}, {"point": "the products' complex", "molecules": "GeSiH₅O₂F₂⁻ + SiH₄ + NH₄⁺ + 3 H₂O", "free_energy_at_25_C_kJ_per_mol": {"ωB97M-V": -27.8, "PBE0-D3(BJ)": -2.2, "r²SCAN-D4": -23.8, "LC-ωPBE-D3(BJ)": -12.7, "ωB97M-V in C-PCM": -30.9}, "energy_without_thermal_terms_by_ωB97M-V_kJ_per_mol": -88.0, "centre": "Ge2", "centre's_charge": 1.37, "centre's_neighbours": [{"atoms": "Ge2–Si5", "group": "SiH₄, which leaves", "length_ang": 4.185, "bond_order": 0, "charge": 0.58}, {"atoms": "Ge2–O1", "group": "OH", "length_ang": 1.817, "bond_order": 0.72, "charge": -0.85, "hydrogen_bonds_accepted": 1}, {"atoms": "Ge2–O3", "group": "OH", "length_ang": 1.819, "bond_order": 0.7, "charge": -0.83, "hydrogen_bonds_accepted": 1}, {"atoms": "Ge2–Si4", "group": "SiH₃", "length_ang": 2.386, "bond_order": 0.91, "charge": 0.41}, {"atoms": "Ge2–F6", "group": "F", "length_ang": 1.899, "bond_order": 0.44, "charge": -0.63, "hydrogen_bonds_accepted": 1}, {"atoms": "Ge2–F7", "group": "F", "length_ang": 1.971, "bond_order": 0.38, "charge": -0.65, "hydrogen_bonds_accepted": 1}]}], "barrier": {"at_25_C_kJ_per_mol": {"ωB97M-V": 135.1, "PBE0-D3(BJ)": 130.0, "r²SCAN-D4": 127.8, "LC-ωPBE-D3(BJ)": 148.1, "ωB97M-V in C-PCM": 133.1}, "range_over_the_methods_kJ_per_mol": 20.3, "that_range_as_percent_of_ωB97M-V's_barrier": 15, "by_ωB97M-V_it_runs": "from the separate reactants to saddle 2", "its_parts_by_ωB97M-V_kJ_per_mol": {"energy_in_a_vacuum": 78.3, "the_continuum": 1.3, "zero_point_energy": 2.2, "thermal_enthalpy": -1.9, "minus_T_times_entropy": 55.2}, "the_same_rise_by_the_structures'_B3LYP-D4_kJ_per_mol": 145.1}, "rates": [{"celsius": 25, "barrier_by_ωB97M-V_kJ_per_mol": 135.1, "log10_of_the_rate_per_second_with_1_mol_per_L_of_etchant_with_its_parts_together": {"ωB97M-V": -10.9, "PBE0-D3(BJ)": -10.0, "r²SCAN-D4": -9.6, "LC-ωPBE-D3(BJ)": -13.1, "ωB97M-V in C-PCM": -10.5}}, {"celsius": 80, "barrier_by_ωB97M-V_kJ_per_mol": 145.6, "log10_of_the_rate_per_second_with_1_mol_per_L_of_etchant_with_its_parts_together": {"ωB97M-V": -8.7, "PBE0-D3(BJ)": -7.9, "r²SCAN-D4": -7.6, "LC-ωPBE-D3(BJ)": -10.6, "ωB97M-V in C-PCM": -8.3}}], "net_reaction": {"about": "That bond's reaction with the neutral reagent, between separate molecules in the continuum with no explicit water, each at 1 mol/L but for water, which is pure. Against eight measured equilibria, ωB97M-V's net reactions are 28 kJ/mol (109%) too favourable for the four in which HF replaces a borate's OH, and 6 (47%) off on average for the rest. Against the NBS tables (Wagman et al., J. Phys. Chem. Ref. Data 11, Suppl. 2, 1982), ωB97M-V in SMD hydrates a lone HF 14 kJ/mol (43%) too weakly, and a water 4 kJ/mol (16%) too strongly, which by itself makes the side with HF too high.", "smiles": "F + [OH][Ge]([OH])([SiH3])[SiH3] >> [OH][Ge]([OH])([F])[SiH3] + [SiH4]", "free_energy_at_25_C_kJ_per_mol": {"ωB97M-V": -73.9, "PBE0-D3(BJ)": -56.6, "r²SCAN-D4": -72.8, "LC-ωPBE-D3(BJ)": -64.5, "CCSD(T)": -65.0, "ωB97M-V in C-PCM": -73.4}, "energy_without_thermal_terms_by_ωB97M-V_kJ_per_mol": -66.2}, "other_saddles_or_held_points": {"about": "These are the structures' own B3LYP-D4 energies, with no thermal terms, above the reactants' complex. None is on the paths above.", "list": [{"between": ["the reactants' complex", "an adduct"], "is_a_saddle": false, "energy_kJ_per_mol": 80.8, "changing_bonds_ang": ["Ge–N 3.90"]}, {"between": ["intermediate 2", "a side reaction's product"], "is_a_saddle": false, "energy_kJ_per_mol": 151.4, "changing_bonds_ang": ["Ge–Si 3.91"]}, {"between": ["the products' complex", "intermediate 1"], "is_a_saddle": true, "energy_kJ_per_mol": 173.8, "changing_bonds_ang": ["Ge–Si 3.16", "Si–H 2.10", "F–H 1.01"]}]}, "starts_in_the_search": 8632, "series": ["Ge–SiH₃, with OH or SiH₃ on the centre, in which what changes is the number of SiH₃ groups on the centre", "Ge(SiH₃)–SiH₃, with H or OH on the centre, in which what changes is the number of OH groups on the centre", "Ge(SiH₃)–SiH₃, with OH or F on the centre, in which what changes is the number of F groups on the centre", "M(OH)₂ with two M′H₃ groups, one of which leaves, in which what changes is the elements M and M′", "Ge(SiH₃)(OH)₂–SiH₃ with each etchant"], "structures_ang": {"the separate cluster": ["O -0.869 -1.745 0.795", "Ge -0.064 -0.153 0.389", "O 0.074 0.758 1.970", "Si 2.197 -0.765 -0.128", "Si -1.464 1.079 -1.136", "H -1.830 -1.659 0.901", "H -0.764 1.171 2.234", "H 2.761 -1.532 1.010", "H 2.994 0.466 -0.354", "H 2.204 -1.599 -1.355", "H -0.835 2.392 -1.423", "H -1.609 0.303 -2.392", "H -2.795 1.282 -0.510"], "the reactants' complex": ["O -1.120 1.293 -0.151", "Ge 0.202 1.318 -1.420", "O 1.256 -0.138 -1.101", "Si -0.954 0.796 -3.455", "Si 1.513 3.306 -1.073", "F -1.086 -0.896 2.964", "F -0.185 1.134 2.410", "N -2.150 -1.259 0.369", "O 2.166 -0.021 1.478", "O 0.141 -2.612 -0.592", "O 0.933 -2.476 2.107", "H -0.764 1.372 0.763", "H 1.682 -0.075 -0.207", "H -1.920 1.878 -3.766", "H -1.677 -0.485 -3.257", "H 0.023 0.661 -4.562", "H 2.029 3.297 0.319", "H 2.646 3.328 -2.031", "H 0.656 4.500 -1.283", "H -0.642 0.135 2.707", "H -2.016 -1.285 1.395", "H -3.102 -1.536 0.116", "H -1.441 -1.891 -0.068", "H -1.938 -0.284 0.056", "H 1.916 -0.935 1.736", "H 1.430 0.518 1.837", "H 0.540 -1.755 -0.879", "H 0.478 -2.727 0.322", "H 0.172 -2.007 2.523", "H 1.212 -3.151 2.744"], "saddle 1": ["O 0.907 -1.355 -0.259", "Ge -0.369 -0.610 -1.358", "O 0.692 0.430 -2.450", "Si -1.392 -2.374 -2.623", "Si -1.667 1.029 -0.168", "F -1.246 -2.523 0.448", "F 2.436 2.267 1.045", "N 1.875 2.763 -1.520", "O 1.939 0.056 1.670", "O 0.081 0.039 3.527", "O -1.938 -1.493 2.642", "H 0.338 -2.010 0.226", "H 1.243 -0.090 -3.057", "H -0.667 -3.644 -2.381", "H -2.817 -2.505 -2.237", "H -1.322 -2.050 -4.074", "H -0.917 1.491 1.024", "H -1.919 2.183 -1.070", "H -2.961 0.436 0.244", "H 2.167 1.135 1.361", "H 2.113 2.608 -0.504", "H 1.452 1.886 -1.914", "H 1.204 3.534 -1.604", "H 2.722 3.005 -2.044", "H 1.549 -0.462 0.889", "H 1.236 0.051 2.394", "H -0.682 -0.524 3.212", "H 0.386 -0.377 4.347", "H -2.752 -0.991 2.484", "H -1.693 -1.906 1.748"], "intermediate 1": ["O 1.167 -1.221 -0.421", "Ge -0.613 -1.046 -0.904", "O -1.239 -2.250 0.403", "Si -1.066 -2.103 -3.000", "Si -1.637 0.976 -0.146", "F 0.341 0.437 -2.365", "F 2.674 2.174 0.873", "N 1.680 2.555 -1.674", "O 1.935 0.113 1.733", "O -0.147 0.510 3.336", "O -1.723 -1.651 2.957", "H 1.679 -0.755 -1.104", "H -0.942 -3.161 0.258", "H 0.212 -2.355 -3.713", "H -1.767 -3.402 -2.813", "H -1.927 -1.221 -3.826", "H -0.582 1.930 0.274", "H -2.409 1.569 -1.268", "H -2.563 0.746 0.993", "H 2.317 1.203 1.289", "H 2.070 2.424 -0.715", "H 1.133 1.685 -1.973", "H 1.057 3.370 -1.673", "H 2.446 2.731 -2.332", "H 1.610 -0.429 0.953", "H 1.148 0.255 2.338", "H -0.755 -0.272 3.244", "H 0.128 0.512 4.265", "H -2.666 -1.436 3.008", "H -1.562 -1.890 2.001"], "saddle 2": ["O 0.513 -0.774 -1.719", "Ge -1.098 -0.034 -1.366", "O -1.005 0.947 0.133", "Si -3.087 -1.300 -1.739", "Si -0.616 -3.282 0.217", "F -1.003 1.332 -2.525", "F 2.626 2.715 -1.386", "N 0.378 3.356 0.061", "O 2.658 0.463 -0.704", "O 2.270 0.471 1.934", "O -0.303 -0.431 2.365", "H 0.445 -1.663 -1.274", "H -0.799 0.430 0.954", "H -4.088 -0.403 -2.373", "H -2.741 -2.420 -2.639", "H -3.566 -1.762 -0.420", "H -1.789 -4.236 0.052", "H 0.470 -4.328 0.438", "H -0.853 -2.975 1.702", "H 2.650 1.652 -1.076", "H 1.239 3.216 -0.513", "H 0.642 3.647 1.008", "H -0.207 4.085 -0.361", "H -0.158 2.453 0.104", "H 1.865 -0.001 -1.096", "H 2.523 0.441 0.288", "H 2.898 -0.091 2.412", "H 1.380 0.103 2.146", "H -0.490 -1.374 2.174", "H -0.754 -0.237 3.202"], "intermediate 2": ["O 0.508 -0.699 -1.375", "Ge -0.810 -1.263 -0.296", "O -0.629 -0.493 1.311", "Si -3.064 -1.180 -1.086", "Si -1.175 1.773 -2.750", "F -0.252 -2.956 -0.019", "F 2.122 2.631 0.288", "N -0.576 2.351 0.913", "O 2.592 0.326 -0.003", "O 1.888 -0.922 2.285", "O 1.836 -3.567 1.734", "H 0.102 0.057 -1.923", "H 0.270 -0.621 1.716", "H -3.042 -1.556 -2.515", "H -3.852 -2.145 -0.282", "H -3.533 0.205 -0.875", "H -0.465 2.814 -3.606", "H -2.447 1.658 -3.579", "H -1.732 2.747 -1.705", "H 2.348 1.591 0.151", "H -0.665 1.337 1.143", "H -1.114 2.550 0.056", "H -0.930 2.925 1.685", "H 0.427 2.566 0.734", "H 1.859 -0.051 -0.565", "H 2.457 -0.106 0.881", "H 1.977 -1.906 2.189", "H 2.161 -0.699 3.187", "H 1.132 -3.473 1.063", "H 2.607 -3.893 1.244"], "saddle 3": ["O 0.125 0.599 0.223", "Ge 1.818 0.923 -0.150", "O 2.467 -0.722 -0.517", "Si 2.351 2.712 -1.648", "Si -1.726 2.971 -0.471", "F 2.586 1.276 1.442", "F 0.099 -3.881 -0.641", "N -1.389 -1.460 -0.980", "O -0.375 -1.082 2.267", "O 1.402 -2.718 0.991", "O -2.895 -1.825 1.422", "H -0.568 1.501 -0.014", "H 3.412 -0.725 -0.740", "H 1.951 3.965 -0.971", "H 3.810 2.673 -1.901", "H 1.578 2.490 -2.889", "H -3.128 2.635 -0.942", "H -1.288 3.886 -1.598", "H -2.049 4.004 0.591", "H -0.864 -2.346 -1.076", "H -0.746 -0.698 -0.662", "H -2.113 -1.587 -0.241", "H -1.826 -1.207 -1.872", "H -3.549 -1.142 1.635", "H -0.151 -0.720 3.138", "H -0.194 -0.356 1.610", "H 0.675 -3.397 0.087", "H 1.883 -2.025 0.470", "H -2.070 -1.542 1.884", "H 0.772 -2.201 1.558"], "the products' complex": ["O -1.432 -1.451 -0.755", "Ge 0.256 -0.799 -0.589", "O 0.266 0.996 -0.291", "Si 2.205 -2.143 -0.890", "Si 3.411 1.609 0.740", "F 0.121 -1.062 1.287", "F 0.312 -0.393 -2.516", "N -3.316 -0.145 0.813", "O -0.506 2.674 1.703", "O -1.944 -1.320 -3.566", "O -1.503 0.381 2.901", "H -1.716 -1.497 -1.693", "H 0.372 1.458 -1.138", "H 3.264 -1.299 -1.491", "H 2.673 -2.709 0.397", "H 1.850 -3.240 -1.824", "H 3.026 0.234 1.138", "H 4.821 1.844 1.145", "H 3.301 1.761 -0.730", "H 2.543 2.595 1.424", "H -2.768 0.103 1.674", "H -2.668 -0.657 0.161", "H -3.660 0.710 0.363", "H -4.114 -0.738 1.061", "H -0.187 2.087 0.972", "H 0.302 3.039 2.095", "H -1.805 -2.156 -4.037", "H -1.042 -0.954 -3.421", "H -0.871 -0.209 2.432", "H -1.192 1.278 2.636"]}, "run_times": ["search by a learned potential (OrbMol-v2) plus a model of solvation (30 atoms): 866 s on 32 vCPUs (AMD EPYC).", "convergence of saddles, with the descents to their ends, by B3LYP-D4 in C-PCM water, in PySCF, 9 runs (30 atoms): 78 to 1,815 s each on 16 vCPUs (AMD EPYC, Intel Xeon).", "relaxation of the lowest candidates by B3LYP-D4 in C-PCM water, in PySCF, 4 runs (30 atoms): 500 to 585 s each on 16 vCPUs (AMD EPYC).", "vibrations by B3LYP-D4 in C-PCM water, in PySCF, 7 runs (30 atoms): 546 to 775 s each on 32 vCPUs (AMD EPYC, Intel Xeon).", "search by a learned potential (OrbMol-v2) plus a model of solvation, 2 runs (13 to 17 atoms): 35 to 483 s each on 16 vCPUs (AMD EPYC).", "relaxation of the lowest candidates by B3LYP-D4 in C-PCM water, in PySCF, 5 runs (2 to 17 atoms): 12 to 150 s each on 4 vCPUs (AMD EPYC, Intel Xeon).", "vibrations by B3LYP-D4 in C-PCM water, in PySCF, 2 runs (13 to 17 atoms): 110 to 161 s each on 16 vCPUs (AMD EPYC, Intel Xeon).", "search by a learned potential (OrbMol-v2) plus a model of solvation, 3 runs (2 to 10 atoms): 11 to 65 s each on 4 vCPUs (AMD EPYC).", "vibrations by B3LYP-D4 in C-PCM water, in PySCF, 3 runs (2 to 10 atoms): 7 to 150 s each on 4 vCPUs (AMD EPYC).", "def2-TZVPD single points in PySCF, in four functionals in SMD water, and in ωB97M-V also in C-PCM and a vacuum, 7 runs (30 atoms): 515 to 644 s each on 8 vCPUs (AMD EPYC).", "def2-TZVPD single points in PySCF, in four functionals in SMD water, and in ωB97M-V also in C-PCM and a vacuum, 5 runs (2 to 17 atoms): 11 to 171 s each on 4 vCPUs (AMD EPYC)."]}